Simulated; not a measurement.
{"formula": "KFeNp2S4", "space_group": "Cmcm", "property": "magnetic ground state among collinear orders", "method": {"name": "r²SCAN", "program": "dft", "known_error": "On compounds of Ce, Yb and the actinides in our tests, it told rightly whether a magnet has a net moment or is an antiferromagnet in 29 of 41, and gave moments to 30 of 43 that have no magnetic order."}, "notes": ["The moments are spins alone, and a site's is that within a sphere whose radius is about 0.4 of its atom's shortest bond.", "A label such as S1 counts that element's sites, in the structure's order.", "The values with spin–orbit coupling rest on a further run, with no atom moved and the spins started along c. All the others leave it out. A small change in an actinide's spin doesn't show that the coupling matters little.", "A partly filled 5f shell has several states in r²SCAN, and a calculation can end in one that is up to 0.1 eV per atom above the lowest, with another gap and another ranking of the magnetic orders.", "The moments on neptunium are the spins alone, without the orbital moment, which opposes the spin and is usually as large or larger. The real moments on neptunium, and their order, may be quite different, or they may vanish.", "The fillings of the 5f orbitals in these states weren't compared, so some of the difference between them may not be a coupling of the spins.", "r²SCAN puts the filled 5f levels of neptunium too high and the empty ones too low, so the real gap may be much wider than r²SCAN's.", "With spin–orbit coupling a gap in r²SCAN is usually too narrow, so it needn't be nearer the real one than the gap without.", "r²SCAN puts the magnetic metals Cr, Fe and Co too low in energy beside many of their compounds, so this crystal's energy above the hull may be too high."], "caution": "Some of these results are doubtful; see the notes after them.", "values": {"magnetic_order": "antiferromagnetic", "kind_of_order_is_decided_in_this_method": true, "net_moment_μB_per_formula_unit": 0.0, "site_moments_μB": {"Fe": [2.73, -2.73], "Np": [3.59, -3.59], "S1": [0.07, -0.07], "S2": [0.05, -0.05], "S3": [0.04, -0.04]}, "with_spin_orbit": {"sizes_of_spin_moments_μB": {"Fe": 2.89, "Np": 3.45}}, "without_it_on_the_same_k_points": {"sizes_of_spin_moments_μB": {"Fe": 2.73, "Np": 3.59}}, "list_of_orders": [{"order": "the ground state's order (spins opposed in all of the Fe–Np pairs at 3.34 Å, none at 5.13 Å, none of the Np–Np pairs at 5.28 Å and none at 5.72 Å)", "energy_meV_per_magnetic_atom": -53}, {"order": "spins opposed in half of the Fe–Np pairs at 3.34 Å, all at 5.13 Å, none of the Np–Np pairs at 5.28 Å and all at 5.72 Å", "energy_meV_per_magnetic_atom": -27}, {"order": "spins opposed in half of the Fe–Np pairs at 3.34 Å, all at 5.13 Å, all of the Np–Np pairs at 5.28 Å and half at 5.72 Å", "energy_meV_per_magnetic_atom": -24}, {"order": "parallel spins", "energy_meV_per_magnetic_atom": 0}, {"order": "Fe opposed to Np (spins opposed in all of the Fe–Np pairs at 3.34 Å, all at 5.13 Å, none of the Np–Np pairs at 5.28 Å and none at 5.72 Å)", "energy_meV_per_magnetic_atom": 73}]}, "structure": {"cell": {"a": 4.009, "b": 13.907, "c": 13.704}, "sites": [["K", "4c", 0, 0.1092, 0.25], ["Fe", "4c", 0, 0.8442, 0.25], ["Np", "8f", 0, 0.3665, 0.0596], ["S", "4a", 0, 0, 0], ["S", "4c", 0, 0.4354, 0.25], ["S", "8f", 0, 0.2604, 0.6156]], "relaxed_in": "r²SCAN", "starting_structure": "a calculated one from the Alexandria database"}, "ground_state": {"method": "r²SCAN", "program": "dft", "energy_above_hull_meV_per_atom": 59}, "notes_on_the_results": {"notes": ["By their coarse meshes of k-points, the list's energies can be several meV off.", "Spins are opposed in all of the Fe–Np pairs at 3.31 Å and in none of the Fe–Fe pairs at 4.01 Å. The spins form alternating (100) layers, 2.0 Å apart. The pairs that S bridges at over 140° are Fe–S–Np at 5.16 Å (173°), all parallel; and Np–S–Np at 5.70 Å (180°), all parallel.", "This is the lowest state found from 21 collinear starts. The list's distances and energies, per Fe or Np atom, are from rougher runs with fewer k-points, on the structure relaxed from parallel spins. With the two compared states relaxed and with the full k-points, this state lies 55 meV per Fe or Np atom below parallel spins. The list leaves out further states, from −23 up."]}}